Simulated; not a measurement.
{"formula": "Sr6GaN5", "space_group": "P6_3/mcm", "property": "band gap's change with temperature", "method": {"name": "the non-adiabatic theory of Allen, Heine and Cardona, with r²SCAN's electrons and harmonic phonons from displaced atoms in a supercell, and a learned potential's thermal expansion", "program": "VASP 6.6.1, with our DFT code for the Born charges, the electronic permittivity and the expansion's effect on the gap; UPET 0.3.1 for the learned potentials; phonopy 4.13.0 to test the phonons; and our own scripts for the force constants, the longest polar waves, Fröhlich's estimate and the expansion", "known_error": "In our tests on tetrahedral group IV, III–V and II–VI semiconductors, 12 slopes near 300 K were typically 12% off measurement, mostly too gentle, and 15 zero-point shifts 40% off (most against the values in Miglio et al., arXiv:2011.12765), mostly too large in size, but other crystals may err far more: in LiH the method missed nearly all of the gap's measured fall from 0 to 300 K."}, "notes": ["Each shift, and each change of the cell, is from the static crystal, whose atoms are at rest. A band edge's shift is positive upward in energy. The edges' wave vectors are the ground state's, and a real or warm crystal may order its valleys otherwise. Excitons, spin–orbit coupling and the phonons' anharmonicity are left out.", "The thermal expansion is by the quasi-harmonic approximation to first order, in the learned potential PET-OMAD, on a structure that the potential relaxed and DFT didn't. Its strains are put on the cell that is given, and DFT gives their effect on the gap.", "Such potentials' expansions are typically 10 to 20% off measurement, and sometimes far more, and they often err on which axis expands more.", "The phonons were calculated in one supercell, of 72 atoms and with one wave vector for its electrons, and interpolated to a mesh of 12×12×6, with a correction for longer polar waves.", "A broadening of the levels by 20 meV leaves the polar phonons' part of the slope unsure by about 20%, and usually too steep.", "Fröhlich's binding, αħω, is what the field of the polar phonons alone would give a carrier at its band edge, and is only for comparison. Its mass is the square of the mean of √m over directions and over the edge's bands, a polar phonon's energy from the edge.", "The gap at 300 K is the ground state's gap plus the shift, so it has that gap's error."], "values": {"slope_at_300_K_meV_per_K": -0.32, "zero_point_shift_meV": -175, "shift_at_300_K_meV": -226, "change_from_0_to_300_K_meV": -51, "band_gap_at_300_K_in_r²SCAN_eV": 0.3, "by_vibrations_at_a_fixed_lattice": {"slope_at_300_K_meV_per_K": -0.37, "zero_point_shift_meV": -185, "shift_at_300_K_meV": -248}, "by_thermal_expansion": {"slope_at_300_K_meV_per_K": 0.06, "zero_point_shift_meV": 10, "shift_at_300_K_meV": 22}, "valence_edge_at_a_fixed_lattice": {"at": "Γ", "slope_at_300_K_meV_per_K": 0.24, "zero_point_shift_meV": 127, "shift_at_300_K_meV": 168}, "conduction_edge_at_a_fixed_lattice": {"at": "Γ", "slope_at_300_K_meV_per_K": -0.13, "zero_point_shift_meV": -59, "shift_at_300_K_meV": -80}, "frohlich_coupling": {"hole": 3.1, "electron": 1.1}, "frohlich_binding_meV": {"hole": 149, "electron": 56}, "frohlich_mass_m_e": {"hole": 2.4, "electron": 0.34}, "mean_electronic_permittivity": 5.4, "mean_static_permittivity": 14.4, "mean_polar_phonon_meV": 48, "mean_phonon_meV": 29, "rms_displacement_along_one_axis_pm": {"N": {"0 K": 6.5, "300 K": 10.4}, "Ga": {"0 K": 3.9, "300 K": 7.8}, "Sr": {"0 K": 4.2, "300 K": 9.5}}, "volume_change_in_a_learned_potential_percent": {"0 K": 0.62, "300 K": 1.41}, "axes_change_at_300_K_in_a_learned_potential_percent": {"a": 0.43, "c": 0.54}}, "structure": {"cell": {"a": 6.671, "c": 12.989}, "sites": [["Sr", "12k", 0.4077, 0, 0.1241], ["Ga", "2a", 0, 0, 0.25], ["N", "4d", "1/3", "2/3", 0], ["N", "6g", 0.7161, 0, 0.25]], "relaxed_in": "r²SCAN", "starting_structure": "a measured one from the Crystallography Open Database"}, "ground_state": {"method": "r²SCAN", "program": "our DFT code", "energy_above_hull_meV_per_atom": 0, "band_gap_eV": 0.53, "magnetic_order": "none"}, "notes_on_the_results": {"notes": ["A second learned potential, PET-MAD, gives its own expansion, likewise of a structure that it relaxed, which moves the gap by +9 meV at 0 K and +19 meV at 300 K, with a slope of +0.047 meV/K.", "Halving that mesh moves the shifts at 0 and 300 K by 19 and 14 meV, and the slope by 0.03 meV/K.", "In VASP's runs for the vibrations, the gap between the wave vectors of the ground state's edges is 0.52 eV before any shift.", "The remaining notes are on the crystal's structure and ground state.", "At its size, the gap in r²SCAN is typically 20 to 40% too narrow, by our tests, and can be under half the real one."]}, "run_times": {"this_property": ["Our DFT code, r²SCAN single point, 8 runs (24 atoms, 108 k-points): 21 to 25 s each on 4 vCPUs (AMD EPYC), summing to 3.2 min.", "Our DFT code, r²SCAN DFPT permittivity and Born charges with their ground state (24 atoms, 108 k-points, further k-points of its own for the field's response): 93 s on 16 vCPUs (AMD EPYC).", "The learned potential PET-OMAD, relaxation, and quasi-harmonic phonons in supercells (24-atom unit cell): 2.4 min on 4 vCPUs (Intel Xeon).", "Our DFT code, r²SCAN single point with band energies, 7 runs (24 atoms, 75 k-points, bands at 34 k-points): 12 to 20 s each on 16 vCPUs (AMD EPYC), summing to 98 s.", "The learned potential PET-MAD, relaxation, and quasi-harmonic phonons in supercells (24-atom unit cell): 3.7 min on 4 vCPUs (Intel Xeon)."]}}